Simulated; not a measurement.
{"formula": "C2HN3", "space_group": "Cmc2_1", "property": "orbital make-up of the electronic states", "method": {"name": "r²SCAN, with Löwdin's projections of the states", "program": "our DFT code", "known_error": "In our tests on 61 crystals, our DFT code and VASP agreed within 0.05 eV on a centre and 1 point on a share nine times in ten, but another choice of orbitals often changes a share by 10 to 60% of itself, and typically moves a centre by 0.1 eV, or by 0.3 for an early metal's d and 0.7 for a metal's p."}, "notes": ["Our DFT code projects the states on free atoms' orbitals, made orthogonal by Löwdin's method, and our own script averages over energy, so counts and shares are approximate.", "A shell's centre is the mean energy of the middle 80% of its filled states, over all its element's atoms, and its marks are the means around their 10% and 90% points. Its count includes its share of the bonds, so a formally empty shell has one too.", "Energies are from the valence-band top, and states are counted down to −12 eV. A shell may have gaps between its marks, so its centre is a mean and needn't be a level. Weight in a distant band can pull a mark far out, and the centre too.", "The shares of the highest filled and the lowest empty state are means over any states that are degenerate with them. Those within 0.3 eV can differ, since a flatter band nearby can outweigh that state.", "The rest of the states lies in shells that aren't named, such as most elements' outer s, or in no orbital, as between the atoms.", "The remaining notes are on the crystal's structure and ground state.", "The gap in r²SCAN is typically 20 to 30% too narrow, by our tests."], "caution": "Some of these results are doubtful; see the notes after them.", "values": {"filled_shells": {"C 2p": {"electrons_per_atom": 1.8, "centre_eV": -8.08, "lower_mark_eV": -10.7, "upper_mark_eV": -4.9}, "H 1s": {"electrons_per_atom": 0.5, "centre_eV": -7.24, "lower_mark_eV": -10.0, "upper_mark_eV": -4.3}, "N 2p": {"electrons_per_atom": 3.6, "centre_eV": -4.68, "lower_mark_eV": -10.0, "upper_mark_eV": -0.7}}, "shares_within_0.3_eV_of_the_valence_band_top_percent": {"N 2p": 93, "C 2p": 1, "the rest": 5}, "shares_within_0.3_eV_of_the_conduction_band_bottom_percent": {"C 2p": 45, "N 2p": 27, "H 1s": 7, "the rest": 21}, "shares_of_the_highest_filled_state_percent": {"N 2p": 95, "C 2p": 1, "the rest": 4}, "shares_of_the_lowest_empty_state_percent": {"C 2p": 45, "N 2p": 27, "H 1s": 8, "the rest": 21}}, "structure": {"cell": {"a": 7.628, "b": 4.489, "c": 4.035}, "sites": [["C", "8b", 0.171, 0.1595, 0], ["H", "4a", 0, 0.3872, 0.2992], ["N", "4a", 0, 0.2814, 0.0748], ["N", "8b", 0.1983, 0.1355, 0.6423]], "relaxed_in": "r²SCAN", "starting_structure": "a calculated one from the Open Quantum Materials Database"}, "ground_state": {"method": "r²SCAN", "program": "our DFT code", "energy_above_hull_meV_per_atom": 336, "magnetic_order": "none"}, "notes_on_the_results": {"notes": ["What a shell has below the lowest energy that is counted, as in the 2s bands of N, O and F, is left out, so its count can be short. That limit may run through a band here, so the marks and centres of C 2p may depend on it.", "The remaining notes are on the crystal's structure and ground state.", "Another structure of this formula, one from the Materials Project in space group P-1, whose strongest bonds, judged by their lengths, form chains, lies 261 meV per atom below the crystal."]}, "run_times": {"this_property": ["Our DFT code, r²SCAN single point with density of states (12 atoms, 294 k-points, 14×14×14 k-mesh for the density of states): 12 s on 16 vCPUs (AMD EPYC)."]}}